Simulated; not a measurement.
{"formula": "Sr8Mg2Ag", "space_group": "C2/m", "property": "relaxed structure and formation energy", "method": {"name": "r²SCAN", "program": "dft", "known_error": "On alloys and other crystals with few anions or none in our tests, it missed measured formation enthalpies by 0.05 eV per atom and volumes by 1.5% on average. Its competing phases and elements may have used any of our builds. Put on one zero, their energies agreed within 0.13 meV per atom in nine of ten, but about one magnetic run in fifty ended in another state."}, "notes": ["A learned potential took the relaxation's first steps, and DFT finished it. No distortion of lower symmetry was looked for, except any that an order of spins or orbitals brings, so the crystal may be unstable against one.", "The hull is built from a list of measured and predicted phases of these elements, in the same method. Most of those were relaxed by a learned potential and then loosely by DFT, which in a few left the potential's cell as it was.", "In our tests the cohesive energies of 22 transition metals missed by 0.4 eV per atom on average, and a compound carries its elements' errors in proportion.", "The states at the Fermi level are averaged over about 0.1 eV.", "A label such as Sr1 counts that element's sites, in the structure's order.", "The formation energy is relative to fcc Sr (ferromagnetic in r²SCAN, unlike the real metal; the moments lower that metal by about 8 meV per Sr atom), hcp Mg and fcc Ag.", "Our list of phases has no other structure of this formula, so none was compared."], "values": {"formation_energy_eV_per_atom": -0.022, "energy_above_hull_meV_per_atom": 61, "cohesive_energy_eV_per_atom": 1.9, "band_gap_eV": 0.0, "states_at_fermi_level_per_eV_per_atom": 1.19, "unenhanced_sommerfeld_coefficient_mJ_per_K2_per_mol_of_atoms": 2.81, "density_g_per_cm3": 2.96, "volume_Å3_per_atom": 43.77, "magnetic_order": "none", "dimensions_of_bonding": 3, "is_polar": false, "nearest_neighbours_Å": {"Sr–Ag": 3.27, "Sr–Mg": 3.56}, "neighbours": {"Sr1": "1 Ag at 3.40 Å, 8 Sr at 3.93 to 4.38 Å and 2 Mg at 3.94 Å", "Sr2": "1 Ag at 3.27 Å, 3 Mg (1 at 3.62 and 2 at 3.74 Å) and 7 Sr at 3.97 to 4.25 Å", "Sr3": "3 Mg (1 at 3.58 and 2 at 3.83 Å) and 10 Sr at 3.97 to 4.71 Å [1 more Mg at 4.44 Å]", "Sr4": "1 Mg at 3.56 Å, 2 Ag at 3.58 Å and 10 Sr at 3.80 to 4.71 Å", "Mg": "9 Sr at 3.56 to 3.94 Å", "Ag": "8 Sr (2 at 3.27, 2 at 3.40 and 4 at 3.58 Å) [cube]"}, "energy_above_that_mixture_meV_per_atom": 61}, "structure": {"cell": {"a": 20.96, "b": 6.056, "c": 7.956, "beta": 107.53}, "sites": [["Sr", "4i", 0.0934, 0, 0.4306], ["Sr", "4i", 0.1507, 0, 0.9612], ["Sr", "4i", 0.2926, 0, 0.7032], ["Sr", "4i", 0.4782, 0, 0.2153], ["Mg", "4i", 0.3166, 0, 0.2765], ["Ag", "2a", 0, 0, 0]], "relaxed_in": "r²SCAN", "before_relaxation": {"source": "a calculated one from the Alexandria database", "space_group": "C2/m", "cell": {"a": 20.973, "b": 5.999, "c": 7.97, "beta": 107.29}, "sites": [["Sr", "4i", 0.0941, 0, 0.4358], ["Sr", "4i", 0.153, 0, 0.9631], ["Sr", "4i", 0.2928, 0, 0.6999], ["Sr", "4i", 0.4774, 0, 0.2161], ["Mg", "4i", 0.317, 0, 0.2771], ["Ag", "2a", 0, 0, 0]]}}, "notes_on_the_results": {"notes": ["The relaxation ended with a net 0.26 μB in its cell of 11 atoms, which counts as only a trace, so the final run had no spin."]}, "run_times": {"relaxation_and_ground_state": ["The learned potential PET-MAD, first guess at the structure, which DFT may not use (11 atoms): 21 s on 4 vCPUs (AMD EPYC).", "r²SCAN single point, 2 runs (11 atoms): 14 s (72 k-points, light settings) and 54 s (24 k-points, spin-polarised) on 4 vCPUs (Intel Xeon).", "r²SCAN single point (11 atoms, 72 k-points, spin-polarised, light settings): 24 s on 16 vCPUs (AMD EPYC).", "r²SCAN relaxation, 2 runs (11 atoms): 16 s (200 k-points, 4 steps) and 2.7 min (80 k-points, spin-polarised, 8 steps) on 16 vCPUs (AMD EPYC).", "r²SCAN single point with band energies (11 atoms, 120 k-points, bands at 156 k-points): 17 s on 16 vCPUs (AMD EPYC).", "Together these used 65 vCPU-minutes."]}}